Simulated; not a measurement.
{"what": "The least recoil energy that knocks H₂O off a surface, as in sputtering and in the ion step of plasma atomic layer etching", "surface": "amorphous HfO₂ with 6.7 OH per nm², then modified (added HF: 8 in the cell, or 6.7 per nm²)", "kick": "It's given to the group H₂O, led by its H, along the outward normal. All its atoms get the same velocity, whereas a real collision usually hits one. Of a recoil of the H alone, only 6% would be the motion of the group as a whole, so its threshold could be quite different.", "series": "Other records change the material, its ending, the modifier, its coverage, the kicked atoms or the angle.", "method": "Born–Oppenheimer molecular dynamics in plane-wave PAW DFT, with r²SCAN in VASP, a cutoff of 400 eV and no dipole correction. It has Γ alone, Gaussian smearing of 0.08 eV, whose free energy it follows, and the PAW files F, H, Hf_pv and O.", "search": "The kicked atoms are given one common velocity, and the rest start still, at 0 K. Velocity Verlet moves them on VASP's forces, with no thermostat and a time step that keeps each move under about 0.1 Å. As bonds stretch, the electrons are solved again from spin-polarised starts, and a lower state is taken. A trial near the threshold then goes back to about where that state became the lower. The energy that it still gains is added to the outward motion of the kicked atoms and their ligands. A trial ends once the leading atom has turned back, or has come clear, with whatever it carries, by 2.5 Å more than the covalent radii's sum and at least 4 Å, or by 0.8 Å less once it's over the whole slab and pulled by under 0.2 eV/Å. One that does neither in 1.6 ps or 700 steps, or that nears the slab's next image, counts as not leaving. One that is clear counts as leaving if it has energy to spare. That is its kinetic energy along the normal, less the binding that remains and the numerical drift of the total energy, of which a hot molecule, or one with atoms that weren't kicked, is charged only its rise's share. The binding comes from the slab and the fragment calculated apart, each neutral and as it stands. Kicks are tried until one that takes it off and one that doesn't lie within 6%. That assumes that a stronger kick never does less, which can fail where the atom runs into others or can take them with it. Where that seemed likely, a weaker kick was tried too.", "limits": "This is one site and one direction, and counts only the first flight. What leaves is taken to be neutral, and the electrons stay in their lowest state that was found. Their total spin is free to change, which a real flight may be too quick for, and would then cost more. There are no vibrations, which would spread the threshold, and no spin–orbit coupling, which would lower it for a heavy open-shell atom. It isn't the ion energy at which sputtering begins, since an ion passes on only part of its energy, and that has to be turned outwards.", "check_against_measurements": "Three thresholds in r²SCAN were checked against electron-beam damage. A threshold's largest part is the energy to free an atom, which was checked by 24 elements' cohesive energies, without zero-point or spin–orbit terms. In r²SCAN those are a mean of 0.36 eV (6%) off, and the differences between elements 0.51 eV (25%), of which 94% have the right sign. The three thresholds meet the marks that were set beforehand, and those differences miss theirs, of 20%. Neither check has a surface of this sort, so it's unchecked.", "slab": "Hf₂₈F₈H₂₂O₆₃, over 119 Å². The slab was cut from a glass that the learned potential PET-MAD-S 1.6 quenched from the melt, and that r²SCAN+rVV10 relaxed to zero stress. Its lower part is held, and carries three split water molecules. That potential placed the water, and annealed the slab, and r²SCAN+rVV10 then chose among several forms. Of the surface before its modification: This is one patch of 1.2 nm² of one glass, whose sites differ from each other and from other patches'. The modified layer is the lowest, in r²SCAN+rVV10 in our DFT code, of those that learned potentials proposed after 10,767 trial structures. A plasma leaves a layer that is less ordered, and often thicker. Its lattice is r²SCAN+rVV10's, from our DFT code. Its free atoms were relaxed in r²SCAN in VASP, to a largest force of 0.04 eV/Å.", "threshold_in_r²SCAN": {"eV": 0.991, "between_eV": [0.964, 1.017], "found": "where the spare energy vanishes, by interpolation", "the_H_leaves_just_above_it_as": "H₂O", "ratio_to_the_frozen_removal_energy": 0.93}, "the_kicked_atoms": {"about": "In r²SCAN, before the kick. Bonds are judged by distance, up to 1.25 times the covalent radii's sum, but none is counted between a compound's cations, and only one for an H on a non-metal. Bader's charges scatter by about 0.1 e between like atoms.", "kicked_mass_Da": 18.0, "depth_of_the_H_under_the_highest_atom_Å": 0.0, "bonds_to_the_rest_Å": "none", "bonds_within_the_group_Å": {"H–O": [0.96], "O–H": [0.99]}, "nearest_contact": "H–F, at 1.58 Å. With no bond by that rule, it may still be held by its charge or by hydrogen bonds.", "Bader_charges_e": {"the_kicked_H": 0.64, "the_whole_group": 0.02}, "the_slab's_gap_on_these_k_points_eV": 4.48}, "frozen_removal_energy": {"about": "The energy to take the kicked atoms far away with every atom frozen, theirs and the slab's, as single points on the r²SCAN structure. The slab and the free atoms are each neutral, and each the lowest that a few starting spins led to. The other methods start from r²SCAN's electronic states, and only rVV10 has long-range dispersion. Nothing relaxes, so it's more than a desorption energy.", "eV": {"r²SCAN": 1.06, "r²SCAN+rVV10": 1.16, "PBEsol": 1.13, "RPBE": 0.67, "HSE06": 0.97}, "the_methods": "agree that it costs energy", "spread_eV": 0.49, "spread_%_of_r²SCAN's": 46.3, "moments_in_r²SCAN_μB": {"free H₂O": 0, "the slab that is left": 0.0}}, "trials_in_r²SCAN": [{"kick_eV": 0.964, "outcome": "H₂O comes clear, but would fall back", "after_fs": 142, "steps_calculated": 95, "highest_rise_of_the_group's_centre_Å": 2.83, "binding_that_remains_eV": 0.09, "spare_eV": -0.03, "drift_of_the_total_energy_%_of_the_kick": 11.4}, {"kick_eV": 1.017, "outcome": "H₂O leaves", "after_fs": 132, "steps_calculated": 88, "highest_rise_of_the_group's_centre_Å": 2.83, "binding_that_remains_eV": 0.09, "spare_eV": 0.03, "drift_of_the_total_energy_%_of_the_kick": 10.7}, {"kick_eV": 1.073, "outcome": "H₂O leaves", "after_fs": 124, "steps_calculated": 83, "highest_rise_of_the_group's_centre_Å": 2.85, "binding_that_remains_eV": 0.09, "spare_eV": 0.08, "drift_of_the_total_energy_%_of_the_kick": 10.5}, {"kick_eV": 1.788, "outcome": "H₂O leaves", "after_fs": 70, "steps_calculated": 47, "highest_rise_of_the_group's_centre_Å": 2.6, "binding_that_remains_eV": 0.1, "spare_eV": 0.81, "drift_of_the_total_energy_%_of_the_kick": 6.0}], "the_slowest_flight_that_left": {"about": "In r²SCAN, after the kick of 1.017 eV. The rise, the kinetic energy and the pull are along the normal, for the centre of mass of the kicked atoms with any ligands that hung on them, less any that have broken away. Their moment is that within the PAW spheres, which hold only part of it.", "columns": ["fs", "rise_Å", "kinetic_energy_eV", "the_cell's_potential_energy_eV", "pull_back_eV_per_Å", "moment_μB"], "rows": [[16.3, 0.52, 0.83, 0.19, 0.53, 0.0], [34.3, 0.58, 0.43, 0.42, 0.0], [56.8, 1.52, 0.4, 0.6, 0.25, 0.0], [82.3, 2.01, 0.3, 0.71, 0.0], [112.3, 2.52, 0.24, 0.81, 0.08, 0.0]], "hardest_pull_eV_per_Å": 0.56, "at_a_rise_of_Å": 0.61, "as_H₂O_comes_clear": {"angle_from_the_normal_deg": 15, "kinetic_energy_of_its_sideways_motion_eV": 0.02, "kinetic_energy_of_its_rotation_and_vibration_eV": 0.01, "kinetic_energy_of_the_slab_eV": 0.04, "largest_move_of_an_atom_of_the_slab_Å": 0.62}}, "tests_of_the_method": {"The frozen removal energy in r²SCAN on a shifted 2×2 mesh": {"eV": 1.06, "difference_eV": 0.0, "difference_%": -0.1}}, "structure": {"about": "In Å, with atoms counted from 0.", "cell": [[11.045, 0.0, 0.0], [-0.301, 10.819, 0.0], [0.0, 0.0, 27.5]], "symbols": ["O", "O", "O", "Hf", "Hf", "O", "O", "O", "Hf", "O", "Hf", "Hf", "O", "O", "O", "O", "O", "Hf", "O", "Hf", "Hf", "O", "O", "O", "O", "O", "O", "Hf", "O", "O", "Hf", "O", "Hf", "Hf", "O", "Hf", "O", "O", "O", "Hf", "O", "H", "H", "O", "H", "H", "O", "H", "H", "O", "Hf", "O", "O", "O", "O", "O", "Hf", "Hf", "O", "O", "Hf", "O", "O", "Hf", "O", "O", "O", "O", "Hf", "O", "Hf", "O", "Hf", "O", "O", "O", "O", "Hf", "O", "Hf", "O", "Hf", "Hf", "O", "O", "O", "O", "Hf", "O", "O", "O", "O", "Hf", "O", "O", "O", "O", "H", "H", "H", "H", "H", "H", "F", "H", "F", "H", "H", "F", "F", "H", "H", "H", "H", "F", "H", "F", "H", "F", "F", "H"], "positions": [[4.261, 1.958, 4.916], [9.528, 8.735, 4.066], [10.165, 4.413, 4.75], [1.026, 4.792, 4.981], [-0.088, 9.996, 4.558], [4.146, 7.474, 2.655], [6.901, 8.256, 4.61], [1.971, 3.436, 3.627], [3.057, 7.979, 4.209], [5.046, 4.194, 6.951], [2.333, 1.742, 4.914], [5.618, 2.347, 6.356], [9.872, 0.572, 5.287], [7.57, 2.533, 5.751], [1.544, 9.102, 3.87], [0.983, 5.385, 6.872], [2.018, 6.307, 4.3], [8.725, 8.243, 5.782], [9.403, 6.454, 6.39], [8.717, 4.309, 6.109], [5.617, 9.168, 6.042], [10.53, 9.066, 6.431], [4.279, 2.08, 8.061], [5.564, 0.263, 6.567], [1.72, 0.124, 5.932], [3.958, 7.954, 6.117], [6.887, 7.56, 6.973], [8.797, 1.012, 6.78], [7.66, 9.826, 6.836], [9.74, 2.813, 7.216], [-0.152, 6.857, 7.828], [7.726, 4.499, 7.956], [0.732, 10.249, 7.7], [0.517, 3.438, 7.92], [1.548, 3.061, 6.13], [6.206, 5.764, 7.69], [1.466, 8.172, 7.661], [6.846, 1.814, 8.203], [5.192, 9.052, 8.168], [3.387, 7.977, 8.179], [6.962, 5.309, 5.578], [6.879, 6.044, 4.958], [6.892, 8.544, 3.691], [1.034, 0.885, 3.479], [0.503, 1.544, 3.021], [2.618, 3.776, 3.006], [4.565, 9.685, 4.312], [4.377, 10.627, 4.22], [3.936, 6.808, 2.0], [4.195, 6.094, 8.356], [4.011, 3.99, 8.715], [9.392, 8.094, 8.788], [9.997, 0.183, 8.197], [10.376, 5.037, 8.663], [5.553, 4.097, 9.985], [2.822, 10.113, 8.506], [5.275, 0.329, 8.661], [7.382, 8.673, 8.774], [1.037, 1.459, 8.383], [3.724, 2.733, 11.713], [7.376, 3.065, 9.682], [0.016, 3.091, 10.217], [0.399, 6.927, 9.983], [4.915, 4.409, 12.058], [6.762, 6.83, 9.421], [0.451, 9.87, 9.706], [4.292, 0.393, 10.432], [6.724, 10.446, 9.525], [10.73, 1.047, 9.92], [8.182, 4.705, 10.597], [10.164, 5.043, 10.671], [8.831, 1.764, 10.164], [2.342, 10.007, 10.537], [2.128, 3.828, 9.161], [6.465, 1.757, 11.055], [7.899, 8.691, 10.845], [3.013, 8.07, 10.209], [10.06, 8.549, 10.817], [4.048, 5.039, 13.868], [7.385, 6.602, 11.367], [5.624, 2.834, 13.285], [7.917, 0.199, 11.258], [4.863, 1.088, 12.279], [1.529, 1.07, 11.216], [9.609, 10.534, 11.236], [6.079, 10.454, 12.591], [0.827, 5.09, 11.783], [1.838, 3.395, 11.254], [9.399, 6.723, 11.52], [3.204, 5.093, 11.11], [-1.461, 10.999, 14.652], [0.998, 8.658, 11.86], [1.971, 6.726, 11.364], [1.044, 10.767, 13.668], [-1.308, 3.856, 12.612], [9.668, 8.664, 13.135], [2.967, 3.21, 15.174], [2.162, 3.102, 14.629], [6.0, 9.552, 12.937], [-2.034, 11.559, 14.065], [1.013, 9.018, 12.771], [1.043, 11.653, 12.171], [-0.476, 3.59, 13.05], [8.475, 1.406, 12.897], [3.487, 2.406, 14.95], [3.941, 0.999, 14.076], [1.903, 11.024, 14.054], [6.563, 2.888, 13.507], [2.497, 6.986, 13.238], [5.277, 6.443, 11.614], [3.638, 4.305, 14.499], [3.474, 5.84, 13.848], [-1.383, 9.499, 13.652], [-1.874, 10.97, 15.522], [3.567, -0.732, 12.387], [-1.892, 3.07, 12.63], [1.199, 2.905, 13.117], [0.31, 11.035, 14.254], [6.818, 4.984, 12.654], [7.22, 7.568, 13.113], [8.831, 8.192, 13.339]], "held_atoms": [0, 1, 2, 3, 4, 5, 6, 7, 8, 9, 10, 11, 12, 13, 14, 15, 16, 17, 18, 19, 20, 21, 22, 23, 24, 25, 26, 27, 28, 29, 30, 31, 32, 33, 34, 35, 36, 37, 38, 39, 40, 41, 42, 43, 44, 45, 46, 47, 48], "kicked_atoms": [113, 90, 99], "direction_of_the_kick": [0, 0, 1], "moves_of_over_0.2_Å_by_the_end_of_the_trial_at_1.017_eV": {"O 90": [0.18, 0.13, 2.8], "O 93": [-0.08, 0.0, 0.4], "H 99": [-0.11, -0.19, 3.73], "H 112": [-0.03, 0.18, -0.22], "H 113": [0.87, -0.61, 2.44], "H 117": [0.23, 0.18, 0.55]}}, "run_times": ["r²SCAN relaxation in VASP (121 atoms): 866 s on 32 vCPUs (AMD EPYC).", "single point in VASP (r²SCAN), 8 runs (118 to 121 atoms): 73 to 378 s each on 32 vCPUs (AMD EPYC).", "single points of a free atom or molecule in VASP, in several spin states (r²SCAN), 5 runs (3 atoms): 30 to 41 s each on 16 vCPUs (AMD EPYC, Intel Xeon).", "a leg of a r²SCAN trajectory in VASP, 4 runs (121 atoms): 1,416 to 3,228 s each on 32 vCPUs (AMD EPYC, Intel Xeon).", "single points in VASP (r²SCAN, r²SCAN+rVV10, PBEsol, RPBE), 2 runs (118 to 121 atoms): 207 to 216 s each on 32 vCPUs (AMD EPYC).", "single points of a free atom or molecule in VASP, in several spin states (r²SCAN, r²SCAN+rVV10, PBEsol, RPBE) (3 atoms): 50 s on 16 vCPUs (AMD EPYC).", "r²SCAN single point in VASP, with Bader's charges by critic2 (121 atoms): 170 s on 32 vCPUs (AMD EPYC).", "single points in VASP (r²SCAN, HSE06), 2 runs (118 to 121 atoms): 817 to 964 s each on 32 vCPUs (AMD EPYC, Intel Xeon).", "single points of a free atom or molecule in VASP, in several spin states (r²SCAN, HSE06) (3 atoms): 54 s on 16 vCPUs (Intel Xeon)."]}